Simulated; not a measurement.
{"formula": "TiSnGeO6", "space_group": "P-31c", "property": "infrared spectrum", "method": {"name": "r²SCAN, from the harmonic vibrations at Γ and the Born charges", "program": "dft", "known_error": "In our tests of r²SCAN on 200 measured infrared and Raman lines of 41 crystals, half of the frequencies were within 1.6% and nine in ten within 7%, soft ones worst, but no intensity was compared with a measurement."}, "notes": ["By symmetry, the optical modes are 3A1g + 8Eg, seen in Raman spectra alone; 5A2u + 9Eu, seen in infrared spectra alone; and 4A1u + 5A2g, seen in neither.", "Only a few kinds of bond are examined in naming a mode's motion, so it may also stretch others.", "The lines are at their harmonic, transverse frequencies. Stability away from Γ wasn't calculated. Intensities are areas, averaged over directions and for a mole of the formula as it's written. A relative one has the largest as 100, and is null where symmetry forbids the line. Brackets give the direction of the field that is absorbed. Only the main shares of the kinetic energy are given.", "The values leave out spin–orbit coupling.", "The remaining notes are on the crystal's structure and ground state.", "The gap in r²SCAN is typically 20 to 30% too narrow, by our tests."], "structure": {"cell": {"a": 4.95, "c": 8.871}, "sites": [["Ti", "2c", "1/3", "2/3", 0.25], ["Sn", "2b", 0, 0, 0], ["Ge", "2d", "2/3", "1/3", 0.25], ["O", "12i", 0.0093, 0.3528, 0.6331]], "relaxed_in": "r²SCAN", "starting_structure": "a calculated one from the Alexandria database"}, "values": {"infrared_active_lines": 14, "strongest_line_cm-1": 317, "its_intensity_km_per_mol": 3687, "total_intensity_km_per_mol": 10459, "highest_polar_longitudinal_frequency_cm-1": 767, "lines": [{"frequency_cm-1": 129, "symmetry": "A2u (∥ c)", "relative_intensity": 6, "raman_active": false, "kinetic_energy": "Ge 47%, Ti 37%"}, {"frequency_cm-1": 135, "symmetry": "A2g", "relative_intensity": null, "raman_active": false, "kinetic_energy": "Ge 64%, Ti 33%"}, {"frequency_cm-1": 160, "symmetry": "Eu (⊥ c)", "relative_intensity": 4, "raman_active": false, "kinetic_energy": "Sn 88%"}, {"frequency_cm-1": 161, "symmetry": "Eg", "relative_intensity": null, "raman_active": true, "kinetic_energy": "Ge 44%, O 32%, Ti 25%"}, {"frequency_cm-1": 209, "symmetry": "A2u (∥ c)", "relative_intensity": 10, "raman_active": false, "kinetic_energy": "O 47%, Sn 37%"}, {"frequency_cm-1": 224, "symmetry": "A2g", "relative_intensity": null, "raman_active": false, "kinetic_energy": "Ti 42%, O 39%, Ge 19%"}, {"frequency_cm-1": 234, "symmetry": "A1u", "relative_intensity": null, "raman_active": false, "kinetic_energy": "Sn 95%"}, {"frequency_cm-1": 244, "symmetry": "Eu (⊥ c)", "relative_intensity": 4, "raman_active": false, "kinetic_energy": "Sn 56%, Ge 24%, O 15%"}, {"frequency_cm-1": 258, "symmetry": "Eu (⊥ c)", "relative_intensity": 0, "raman_active": false, "kinetic_energy": "O 81%"}, {"frequency_cm-1": 304, "symmetry": "Eg", "relative_intensity": null, "raman_active": true, "kinetic_energy": "O 74%, Ti 20%"}, {"frequency_cm-1": 317, "symmetry": "Eu (⊥ c)", "relative_intensity": 100, "raman_active": false, "kinetic_energy": "O 72%"}, {"frequency_cm-1": 333, "symmetry": "Eg", "relative_intensity": null, "raman_active": true, "kinetic_energy": "O 77%"}, {"frequency_cm-1": 367, "symmetry": "A2u (∥ c)", "relative_intensity": 0, "raman_active": false, "kinetic_energy": "O 49%, Ti 19%, Sn 16%"}, {"frequency_cm-1": 387, "symmetry": "A2g", "relative_intensity": null, "raman_active": false, "kinetic_energy": "O 85%"}, {"frequency_cm-1": 388, "symmetry": "Eu (⊥ c)", "relative_intensity": 0, "raman_active": false, "kinetic_energy": "Ti 47%, Ge 34%"}, {"frequency_cm-1": 391, "symmetry": "Eg", "relative_intensity": null, "raman_active": true, "kinetic_energy": "Ti 38%, Ge 32%, O 31%"}, {"frequency_cm-1": 423, "symmetry": "A1u", "relative_intensity": null, "raman_active": false, "kinetic_energy": "O 100%"}, {"frequency_cm-1": 453, "symmetry": "Eu (⊥ c)", "relative_intensity": 19, "raman_active": false, "kinetic_energy": "O 97%"}, {"frequency_cm-1": 458, "symmetry": "A1g", "relative_intensity": null, "raman_active": true, "kinetic_energy": "O 100%"}, {"frequency_cm-1": 475, "symmetry": "Eg", "relative_intensity": null, "raman_active": true, "kinetic_energy": "O 97%", "motion": "stretches Ge–O"}, {"frequency_cm-1": 483, "symmetry": "Eu (⊥ c)", "relative_intensity": 73, "raman_active": false, "kinetic_energy": "O 92%"}, {"frequency_cm-1": 502, "symmetry": "Eg", "relative_intensity": null, "raman_active": true, "kinetic_energy": "O 94%", "motion": "stretches Ti–O"}, {"frequency_cm-1": 527, "symmetry": "A2g", "relative_intensity": null, "raman_active": false, "kinetic_energy": "O 96%", "motion": "stretches Ge–O and Ti–O"}, {"frequency_cm-1": 531, "symmetry": "A2u (∥ c)", "relative_intensity": 45, "raman_active": false, "kinetic_energy": "O 75%, Ti 16%", "motion": "stretches Ti–O"}, {"frequency_cm-1": 537, "symmetry": "Eg", "relative_intensity": null, "raman_active": true, "kinetic_energy": "O 99%", "motion": "stretches Ti–O"}, {"frequency_cm-1": 558, "symmetry": "A2u (∥ c)", "relative_intensity": 13, "raman_active": false, "kinetic_energy": "O 94%", "motion": "stretches Ge–O"}, {"frequency_cm-1": 591, "symmetry": "Eu (⊥ c)", "relative_intensity": 8, "raman_active": false, "kinetic_energy": "O 99%"}, {"frequency_cm-1": 626, "symmetry": "Eg", "relative_intensity": null, "raman_active": true, "kinetic_energy": "O 97%", "motion": "stretches Ge–O"}, {"frequency_cm-1": 641, "symmetry": "A1g", "relative_intensity": null, "raman_active": true, "kinetic_energy": "O 100%", "motion": "stretches Ge–O"}, {"frequency_cm-1": 657, "symmetry": "A1u", "relative_intensity": null, "raman_active": false, "kinetic_energy": "O 100%", "motion": "stretches Ge–O"}, {"frequency_cm-1": 676, "symmetry": "Eu (⊥ c)", "relative_intensity": 1, "raman_active": false, "kinetic_energy": "O 96%", "motion": "stretches Ge–O and Ti–O"}, {"frequency_cm-1": 735, "symmetry": "A1g", "relative_intensity": null, "raman_active": true, "kinetic_energy": "O 100%"}, {"frequency_cm-1": 737, "symmetry": "A1u", "relative_intensity": null, "raman_active": false, "kinetic_energy": "O 96%"}, {"frequency_cm-1": 762, "symmetry": "A2g", "relative_intensity": null, "raman_active": false, "kinetic_energy": "O 77%", "motion": "stretches Ti–O and Ge–O"}]}, "ground_state": {"method": "r²SCAN", "program": "dft", "energy_above_hull_meV_per_atom": 63, "magnetic_order": "none"}, "notes_on_the_results": {"notes": ["The Born charges, as means over directions and each element's atoms, are 5.52 for Ti, 4.91 for Sn, 4.08 for Ge and −2.42 for O. A line's dipole needn't follow from the mean Born charges, since their principal values run from 2.85 to 4.69 for Ge and from −3.44 to −1.30 for O."]}, "run_times": {"this_property": ["r²SCAN DFPT Γ-point phonons, permittivity and Born charges with their ground state (18 atoms, 75 k-points, further k-points of its own for the field's response): 37 s on 16 vCPUs (Intel Xeon)."]}}